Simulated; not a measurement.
{"formula": "BaGe2As2", "space_group": "P4_2mc", "property": "point defect", "of": {"defect": "O on As's site"}, "method": {"name": "r²SCAN+rVV10 supercell at one k-point, searched from several starting structures in PBEsol, corrected for its size, and set against HSE06's band edges", "program": "VASP 6.6.1, with our DFT code for the band edges and the permittivity, and pydefect 0.10.1 for the correction", "known_error": "Twenty donors' levels were 0.15 eV from measured ones on average, but the seven deeper than 0.1 eV were 0.4 off and the worst 1.4; formation energies were 0.5 eV off for Schottky and Frenkel pairs, nearly all in halides, and a like calculation of neutral oxygen vacancies was 0.8 eV off."}, "notes": ["Charges from +3 to −1 were calculated, in a supercell of 60 atoms whose images lie 11.1 Å apart. There, at one mean-value k-point, away from Γ, VASP relaxed 15 defect structures with PBEsol, and then, with r²SCAN+rVV10, the best at each charge that the defect held. A relaxation stops, often at its first step in the second functional, once it is predicted to gain under 4 meV more in the first or 8 meV in the second, and that gain is counted. One that runs out of steps may have up to 50 meV left. The size correction (after Kumagai and Oba) uses a static permittivity of 17 to 21 by axis.", "O₂ is taken as no richer than at 1000 K and 1 bar, and all else is at 0 K.", "Only the nearest neighbours are listed, so longer bonds may be left out."], "caution": "Some of these results are doubtful; see the notes after them.", "values": {"host_band_gap_eV": 0.7, "stable_charges": [1, -1], "transition_levels": [{"charges": "+1/-1", "above_valence_band_eV": 0.42, "below_conduction_band_eV": 0.27}], "formation_energy_with_fermi_level_at_valence_band_top_eV": {"+1": 1.54, "0": 2.21, "-1": 2.4}, "formation_energy_with_fermi_level_in_mid_gap_eV": 1.89, "growth_for_these_energies": {"favours_the_defect": "most", "chemical_potentials_from_elements_at_0_K_eV": {"O": -3.4, "As": -0.11}, "in_equilibrium_with": ["elemental Ge", "solid Ba₂GeO₄ from the Materials Project"]}, "capture_of_a_carrier": {"charge_before": 0, "captures": "electron", "zero_phonon_line_eV": 0.51, "relaxation_energy_eV": 0.23, "mean_phonon_energy_meV": 24, "huang_rhys_factor": null, "classical_barrier_to_nonradiative_capture_eV": 0.09, "emission_peak_if_radiative_eV": 0.29, "emission_width_at_300_K_eV": 0.26}}, "structure": {"cell": {"a": 7.815, "c": 8.663}, "sites": [["Ba", "2a", 0, 0, 0], ["Ba", "2c", 0, 0.5, 0.023], ["Ge", "4e", 0.1633, 0.5, 0.6076], ["Ge", "4e", 0.3346, 0.5, 0.3673], ["As", "8f", 0.2307, 0.2457, 0.7555]], "relaxed_in": "r²SCAN+rVV10", "starting_structure": "a measured one from the Crystallography Open Database"}, "ground_state": {"method": "r²SCAN+rVV10", "program": "our DFT code", "energy_above_hull_meV_per_atom": 0, "magnetic_order": "none"}, "notes_on_the_results": {"notes": ["Aligned by the mean electrostatic potential, HSE06's valence-band top lies 0.15 eV below r²SCAN+rVV10's, and its conduction-band bottom 0.23 eV above r²SCAN+rVV10's, whose gap is 0.32 eV with the supercell's settings. Unless it is said below, a deep level stays put while those edges move, so its depth changes by that edge's shift.", "The level (+1/−1) takes more than one electron at once (negative U), and there the charge 0 lies 0.24 eV higher.", "At a charge of +1, it has 2 Ge at 1.89 Å, where As had 2 Ge at 2.42 Å, and lies 0.6 Å off the site. At a charge of −1, it has 1 Ge at 1.86 Å, where As had 2 Ge at 2.42 Å (of which 1 Ge is now 3.13 Å away), and lies 1.0 Å off the site, and one Ge atom has moved 0.8 Å towards the defect's site.", "At a charge of 0 the defect can capture an electron from the conduction-band bottom, which frees 0.51 eV. The atoms then move, by 7.6 amu^½ Å in mass-weighted distance, and give 0.23 eV to phonons, so the emission peaks at 0.29 eV. Of that relaxation, 0.03 eV is the correction for the cell's size, mostly for the ions' polarisation beyond it. The motion and its forces are only those within the cell. By the forces that set off that motion, the phonons' mean energy is 24 meV, and so the Huang–Rhys factor is 9.7. That makes the band 0.17 eV wide at half its height in the cold, and 0.26 eV at 300 K. The two states' parabolas cross 0.09 eV up, which is the classical barrier to capture without light. Any error in HSE06's gap passes into these energies. This capture is at the level (0/−1), 0.19 eV above the valence-band top and 0.51 eV below the conduction-band bottom. That isn't among the levels above, since the state at a charge of 0 misses being stable by 0.24 eV where it comes nearest. In that state, with one unpaired electron and 37% of the atoms' spin on one Ge, it has 1 Ge at 1.83 Å, where As had 2 Ge at 2.42 Å (of which 1 Ge is now 3.11 Å away), and lies 0.8 Å off the site. Stiff modes rule the phonons' mean energy, and far softer ones the atoms' motion, so that Huang–Rhys factor can't be trusted. In our tests in GaN, this method's emission peaks were 0.15 to 0.9 eV too low.", "With the Fermi level at the valence-band top, the formation energy is 4.86 eV at a charge of +3. By these runs that charge is never stable, and in a larger cell the defect may not keep it.", "The remaining notes are on the crystal's structure and ground state.", "In r²SCAN+rVV10, a gap as narrow as this crystal's is often half the real one, or less."]}, "run_times": {"this_property": ["Our DFT code, r²SCAN single point, 2 runs (20 atoms): 18 s (3×3×3 k-mesh) and 43 s (5×5×5 k-mesh) on 4 vCPUs (AMD EPYC).", "Our DFT code, r²SCAN single point with band energies, 2 runs (20 atoms, 48 k-points): 18 s (bands at 16 k-points) and 30 s (bands at 46 k-points) on 16 vCPUs (AMD EPYC).", "Our DFT code, r²SCAN single point with band energies (20 atoms, 32 k-points, bands at 4 k-points): 26 s on 4 vCPUs (AMD EPYC).", "Our DFT code, HSE06 single point with band energies (20 atoms, 32 k-points, bands at 1 k-point): 2.2 min on 32 vCPUs (AMD EPYC).", "Our DFT code, r²SCAN DFPT Γ-point phonons, permittivity and Born charges with their ground state (20 atoms, 5×5×5 k-mesh, further k-points of its own for the field's response): 7.5 min on 16 vCPUs (AMD EPYC).", "pydefect, finite-size charge corrections, 17 runs: 2 to 3 s each on 4 vCPUs, summing to 42 s.", "Its runs, timed or not, include those on the perfect crystal, and any on an element, but not those behind its hull of competing phases."]}}